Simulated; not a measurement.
{"formula": "Mg4Zr5", "space_group": "I4/mmm", "property": "Bader charges", "method": {"name": "r²SCAN, with Bader's analysis of the density", "program": "our DFT code", "known_error": "In our tests on over 100 crystals, our DFT code's and VASP's mean charges of an element differed by 0.01 e in the median, and by about 0.3 e at most, in perchlorates, where our DFT code's match a calculation with all the electrons."}, "notes": ["Sites are numbered by element in the order of the structure's list, and are given only where an element's atoms differ by 0.05 e or more.", "A Bader charge is not an oxidation state: in a salt it's usually smaller, and in an alloy it also counts how the atoms share the space.", "Our own script averages the atoms' charges, and gives any maximum of the density on a bond between two like atoms of a non-metal or metalloid to those atoms.", "Electrons between the atoms, as in an electride, count as an atom's unless the density has a maximum there."], "caution": "The crystal's structure or ground state is in some doubt; see the notes after the results.", "values": {"mean_charges_e": {"Mg": 1.19, "Zr": -0.96}, "charges_of_unlike_sites_e": {"Zr1": -0.06, "Zr2": -1.18}, "mean_basin_volumes_Å3": {"Mg": 9.3, "Zr": 33.2}}, "structure": {"cell": {"a": 9.495, "c": 4.508}, "sites": [["Mg", "8i", 0.3359, 0, 0], ["Zr", "2a", 0, 0, 0], ["Zr", "8h", 0.3374, 0.3374, 0]], "relaxed_in": "r²SCAN", "starting_structure": "a calculated one from the Alexandria database"}, "ground_state": {"method": "r²SCAN", "program": "our DFT code", "energy_above_hull_meV_per_atom": 67, "magnetic_order": "antiferromagnetic"}, "notes_on_the_results": {"notes": ["The remaining notes are on the crystal's structure and ground state.", "DFT often gives a metal weak moments that the real one lacks, so this one's may not be real."]}, "run_times": {"this_property": ["Our DFT code, r²SCAN single point with Bader charges (18 atoms, 324 k-points, spin-polarised): 65 s on 16 vCPUs (AMD EPYC)."]}}